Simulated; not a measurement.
{"subject": "A step of wet etching: the Ge–Ge bond of GeH(GeH₃)₂–GeH₃, attacked in water by H₂O₂, as an oxidant, with 3 further water molecules", "context": "The cluster is a free molecule that stands for one site of germanium, with no lattice to hold it. The etchant is met in peroxide baths. Clusters and etchants are crossed systematically, so this needn't be a workable etch, and one step's rate isn't a film's etch rate.", "cluster_smiles": "[GeH3][GeH:1]([GeH3])[GeH3:2]", "etchant_smiles": "[OH:3][OH:4]", "numbered_atoms": "1 is the centre, 2 leaves it, and 3 or an atom like it attacks, and parts from 4. Protons on N, O, S and halogens are free to move, so the names are of the starting forms.", "total_charge": 0, "method": {"search": "A learned potential (OrbMol-v2), with a correction for the solvent that we fitted to DFT, searched at random for the complexes, intermediates and saddles, with protons passing directly or by way of the other molecules. It kept only paths on which the named etchant breaks the named bond, though a water may bind the centre too, and which leave the cluster's other bonds whole. So an attack by another of the molecules, on another bond or on a capping group may be faster. Most of that search ran on a quicker network that we taught to copy the potential, which then refined the lowest. A further search sought only a 1,2-shift, in which the oxidant's O binds one end of the bond, and the other end moves on to it as the oxidant splits. All structures are closed shells, so no path by way of radicals, or of the solid's own electrons and holes, was searched.", "structures_and_vibrations": "B3LYP-D4 in PySCF, in a C-PCM continuum of water with SMD's radii (but at least 2 Å for metals), then converged the lowest candidates, followed each saddle downhill to both its ends by relaxations in short steps, and gave the vibrations, by differences of its forces. Its basis is def2-SVP on H to F, and def2-TZVP on heavier atoms without the main groups' f functions, with diffuse functions on N, chalcogens and halogens. Every structure, vibration and energy here is from DFT or beyond. ", "energies": "Final energies are single points by PySCF, in the def2-TZVPD basis with density fitting, in SMD's continuum of water at 25 °C, with SMD18's radii for Br and I and at least 2 Å for each metal. Elements past Kr have def2's scalar-relativistic core potentials, and there is no other relativity, no spin–orbit coupling and no counterpoise correction. The second continuum is C-PCM, with 1.2 times the van der Waals radii (1.32 Å for H, and at least 2.4 Å for metals) and no surface tensions. The values in a vacuum are on the same structures. There most ions with two or more negative charges don't bind their last electrons, which only the basis holds in. CCSD(T) is a composite estimate of its basis limit in a vacuum, with ωB97M-V's solvation energy added: Hartree–Fock in quadruple zeta, MP2's correlation extrapolated from triple and quadruple zeta (both by PySCF), and Psi4's DLPNO-CCSD(T) less its local MP2 in triple zeta, with its normal cut-offs, but for a tight one on pairs and looser ones on triples. The bases are jun-cc-pV(n+d)Z for H, B to F and Al to Cl, cc-pwCVnZ for the d block, and aug-cc-pwCVnZ less its highest diffuse shell for the heavier p block, with core potentials from Cu on. The d block's outer cores and the heavier p block's d shells are correlated, and other cores are frozen. On 14 small reactions of ours, the local approximation was 0.014 eV (0.6% of their mean size) from canonical CCSD(T) on average, and at most 0.04 eV (3%), and bound every complex a little too weakly.", "charges_and_bond_orders": "Charges, Wiberg's bond orders (both in intrinsic atomic orbitals) and frontier levels are ωB97M-V's in SMD. Atoms are numbered by their lines in that point's own structure, and angles are in degrees.", "free_energies": "A free energy adds to each method's energy the zero-point and thermal terms of a rigid rotor and harmonic oscillator, with Grimme's free-rotor entropy for soft modes, at 1 mol/L. Each state is the lowest arrangement that was found for it, with no symmetry number or entropy of conformers, so values are for one bond. Changes of conformer and of hydrogen bonds, the moves of protons away from an intermediate's centre or within the reactants' and products' complexes, and a metal's uptake of water are all taken to be fast.", "barriers_and_rates": "The barrier is the largest rise in free energy along the path, from the separate reactants, their complex, or any intermediate that is reached before that rise's top. B3LYP-D4, with estimated thermal terms, judges which minima off the path are so reached. But where such a minimum seemed deep enough to raise the barrier, and its way in lay within about 30 kJ/mol of that top, ωB97M-V at 25 °C settles it for all methods. Every method's barrier is along the path that is lowest by ωB97M-V, which needn't be its own lowest. Rates are Eyring's, with no tunnelling or recrossing. The continuum is that of pure water at 25 °C at every temperature, which is a rough stand-in for a hot or concentrated bath, and its own entropy is counted in the energy. Bringing molecules together costs a gas's entropy here, so a barrier from the separate reactants probably grows too fast with temperature, by roughly 15 kJ/mol in 100 K, and these rates give no reliable activation energy."}, "known_errors": "These calculations missed their check against measurements, in every method. On 31 measured rates of molecules in water, ωB97M-V's barriers are 13 kJ/mol (17%) off on average, which is over a hundredfold in rate. It orders 49 of 53 clearly different pairs of molecules' rates rightly, but its differences are about as far off as the measured ones are large. Against 19 etch rates of Si, Ge and their compounds, each taken as one site's barrier, it's 27 kJ/mol (30%) off, and orders only 16 of 21 clear pairs rightly, so it doesn't predict selectivities. Its 22 activation energies are 30 kJ/mol (51%) too low on average. No molecule tested an oxidation, fluoride's attack on Si, or any bond of Si or Ge but Si–O, and nothing tested HfO₂, ZrO₂, a low-k film or any III–V compound but AlN. For bonds of Ge, ωB97M-V rightly makes SiGe slower than Si in TMAH, but with a barrier 40 kJ/mol (46%) too high. That of Ge in H₂O₂ is 57 (83%) too high, which wrongly makes it slower than Si there, though it really etches far faster. In our oxidations by peroxides, ωB97M-V is on average 14 kJ/mol (about 12% of the barrier) above CCSD(T) at 100 highest saddles whose O–O is over 1.7 Å, by up to 49, but on average level with it at 292 shorter ones. So a barrier with a long O–O is probably too high, and its choice between two mechanisms with unlike O–O lengths is unreliable. The products' complex is the lowest oxidised form that was found, which may lie further steps beyond the last saddle. In our own tests, three new searches in place of the one, with an earlier and less thorough way of following them up, moved 102 barriers by 4 kJ/mol (6%) on average, 13 of them by over 10, and by at most 26. Converging and vibrating the structures again in a triple-zeta basis on every atom moved 21 smaller cases' barriers by 1.2 kJ/mol (1.4%) on average, and by at most 4. The forces leave out the grid's response. Adding it, on a finer grid, moved 34 structures' free energies by 0.3 kJ/mol on average (0.4% of a typical barrier), and by at most 3.", "separate_reactants": {"about": "The zero of every level is the cluster alone at 1 mol/L, and the etchant together with its waters at 1 mol/L, each in the continuum.", "cluster": {"centre": "Ge2", "centre's_charge": 0.02, "centre's_neighbours": [{"atoms": "Ge2–Ge4", "group": "GeH₃, which leaves", "length_ang": 2.438, "bond_order": 0.99, "charge": 0.28}, {"atoms": "Ge2–Ge1", "group": "GeH₃", "length_ang": 2.437, "bond_order": 0.99, "charge": 0.28, "angle_from_the_leaving_atom": 110}, {"atoms": "Ge2–Ge3", "group": "GeH₃", "length_ang": 2.438, "bond_order": 0.99, "charge": 0.28, "angle_from_the_leaving_atom": 110}, {"atoms": "Ge2–H8", "group": "H", "length_ang": 1.548, "bond_order": 0.96, "charge": -0.07, "angle_from_the_leaving_atom": 109}], "highest_filled_eV": -9.278, "lowest_empty_eV": 1.232}, "etchant_with_its_waters": {"molecules": "H₂O₂ + 3 H₂O", "highest_filled_eV": -10.452}}, "mechanism": "oxidation in one step", "lowest_path_found": [{"point": "the reactants' complex", "molecules": "Ge₄H₁₀ + H₂O₂ + 3 H₂O", "free_energy_at_25_C_kJ_per_mol": {"ωB97M-V": 25.9, "PBE0-D3(BJ)": 25.4, "r²SCAN-D4": 26.0, "LC-ωPBE-D3(BJ)": 24.8, "ωB97M-V in C-PCM": 40.8}, "energy_without_thermal_terms_by_ωB97M-V_kJ_per_mol": -26.4, "centre": "Ge2", "centre's_charge": 0.02, "centre's_neighbours": [{"atoms": "Ge2–Ge4", "group": "GeH₃, which leaves", "length_ang": 2.436, "bond_order": 0.99, "charge": 0.28}, {"atoms": "Ge2–Ge1", "group": "GeH₃", "length_ang": 2.439, "bond_order": 0.99, "charge": 0.27, "angle_from_the_leaving_atom": 110}, {"atoms": "Ge2–Ge3", "group": "GeH₃", "length_ang": 2.438, "bond_order": 0.99, "charge": 0.28, "angle_from_the_leaving_atom": 110}, {"atoms": "Ge2–H13", "group": "H", "length_ang": 1.544, "bond_order": 0.96, "charge": -0.07, "angle_from_the_leaving_atom": 109}]}, {"point": "saddle 1", "what": "Between the two ends of its descents, Ge2–O6 forms, Ge4–O6 forms, Ge2–Ge4 breaks and O5–O6 breaks.", "unstable_mode_per_cm": "504i", "that_mode_mostly_changes": ["O5–O6", "Ge4–O6", "Ge2–O6"], "free_energy_at_25_C_kJ_per_mol": {"ωB97M-V": 175.2, "PBE0-D3(BJ)": 167.7, "r²SCAN-D4": 139.7, "LC-ωPBE-D3(BJ)": 200.0, "ωB97M-V in C-PCM": 177.6}, "energy_without_thermal_terms_by_ωB97M-V_kJ_per_mol": 120.0, "centre": "Ge2", "centre's_charge": 0.1, "centre's_neighbours": [{"atoms": "Ge2–Ge4", "group": "GeH₃(O), which leaves", "length_ang": 2.543, "bond_order": 0.78, "charge": 0.36}, {"atoms": "Ge2–Ge1", "group": "GeH₃", "length_ang": 2.435, "bond_order": 0.99, "charge": 0.28, "angle_from_the_leaving_atom": 123}, {"atoms": "Ge2–Ge3", "group": "GeH₃", "length_ang": 2.434, "bond_order": 0.98, "charge": 0.27, "angle_from_the_leaving_atom": 111}, {"atoms": "Ge2–O6", "group": "O(Ge)(O)", "length_ang": 2.399, "bond_order": 0.2, "charge": -0.53, "hydrogen_bonds_accepted": 1, "angle_from_the_leaving_atom": 56}, {"atoms": "Ge2–H13", "group": "H", "length_ang": 1.568, "bond_order": 0.9, "charge": -0.11, "angle_from_the_leaving_atom": 97}], "other_changing_bonds": [{"atoms": "Ge4–O6", "length_ang": 2.317, "bond_order": 0.24}, {"atoms": "O5–O6", "length_ang": 1.671, "bond_order": 0.72}]}, {"point": "the products' complex", "molecules": "Ge₄H₁₀O + 4 H₂O", "free_energy_at_25_C_kJ_per_mol": {"ωB97M-V": -322.6, "PBE0-D3(BJ)": -308.3, "r²SCAN-D4": -316.7, "LC-ωPBE-D3(BJ)": -321.9, "ωB97M-V in C-PCM": -303.6}, "energy_without_thermal_terms_by_ωB97M-V_kJ_per_mol": -377.2, "centre": "Ge2", "centre's_charge": 0.54, "centre's_neighbours": [{"atoms": "Ge2–Ge4", "group": "GeH₃(O), which leaves", "length_ang": 3.244, "bond_order": 0, "charge": 0.8}, {"atoms": "Ge2–Ge1", "group": "GeH₃", "length_ang": 2.447, "bond_order": 0.96, "charge": 0.26}, {"atoms": "Ge2–Ge3", "group": "GeH₃", "length_ang": 2.439, "bond_order": 0.97, "charge": 0.28}, {"atoms": "Ge2–O6", "group": "O(Ge)", "length_ang": 1.849, "bond_order": 0.7, "charge": -0.88, "hydrogen_bonds_accepted": 2}, {"atoms": "Ge2–H13", "group": "H", "length_ang": 1.549, "bond_order": 0.93, "charge": -0.09}]}], "barrier": {"at_25_C_kJ_per_mol": {"ωB97M-V": 175.2, "PBE0-D3(BJ)": 167.7, "r²SCAN-D4": 139.7, "LC-ωPBE-D3(BJ)": 200.0, "ωB97M-V in C-PCM": 177.6}, "range_over_the_methods_kJ_per_mol": 60.3, "that_range_as_percent_of_ωB97M-V's_barrier": 34, "by_ωB97M-V_it_runs": "from the separate reactants to saddle 1", "its_parts_by_ωB97M-V_kJ_per_mol": {"energy_in_a_vacuum": 77.3, "the_continuum": 42.7, "zero_point_energy": 1.0, "thermal_enthalpy": 0.1, "minus_T_times_entropy": 54.1}, "the_same_rise_by_the_structures'_B3LYP-D4_kJ_per_mol": 166.7}, "rates": [{"celsius": 25, "barrier_by_ωB97M-V_kJ_per_mol": 175.2, "log10_of_the_rate_per_second_with_1_mol_per_L_of_etchant": {"ωB97M-V": -17.9, "PBE0-D3(BJ)": -16.6, "r²SCAN-D4": -11.7, "LC-ωPBE-D3(BJ)": -22.2, "ωB97M-V in C-PCM": -18.3}, "log10_of_the_dilute_rate_constant_from_the_separate_reactants_by_ωB97M-V_L_per_mol_s": -17.9}, {"celsius": 80, "barrier_by_ωB97M-V_kJ_per_mol": 185.4, "log10_of_the_rate_per_second_with_1_mol_per_L_of_etchant": {"ωB97M-V": -14.6, "PBE0-D3(BJ)": -13.5, "r²SCAN-D4": -9.3, "LC-ωPBE-D3(BJ)": -18.2, "ωB97M-V in C-PCM": -14.9}}], "rival_saddles": [{"between_the_same_states_as": "saddle 1", "point": "saddle 2", "what": "Between the two ends of its descents, Ge2–O5 forms, Ge4–O5 forms, Ge2–Ge4 breaks, O5–O6 breaks, H20 moves from O5 to O7, H23 moves from O7 to O9, H24 moves from O8 to O6 and H27 moves from O9 to O8.", "unstable_mode_per_cm": "533i", "that_mode_mostly_changes": ["O5–O6", "Ge4–O5", "Ge2–O5"], "free_energy_at_25_C_kJ_per_mol": {"ωB97M-V": 178.8, "PBE0-D3(BJ)": 151.3, "r²SCAN-D4": 109.0, "LC-ωPBE-D3(BJ)": 208.7, "ωB97M-V in C-PCM": 180.0}, "energy_without_thermal_terms_by_ωB97M-V_kJ_per_mol": 128.9, "centre": "Ge2", "centre's_charge": 0.14, "centre's_neighbours": [{"atoms": "Ge2–Ge4", "group": "GeH₃(O), which leaves", "length_ang": 2.63, "bond_order": 0.65, "charge": 0.41}, {"atoms": "Ge2–Ge1", "group": "GeH₃", "length_ang": 2.435, "bond_order": 0.98, "charge": 0.29, "angle_from_the_leaving_atom": 109}, {"atoms": "Ge2–Ge3", "group": "GeH₃", "length_ang": 2.466, "bond_order": 0.92, "charge": 0.27, "angle_from_the_leaving_atom": 95}, {"atoms": "Ge2–O5", "group": "OH(Ge)(O)", "length_ang": 2.378, "bond_order": 0.25, "charge": -0.45, "hydrogen_bonds_accepted": 0, "angle_from_the_leaving_atom": 55}, {"atoms": "Ge2–H13", "group": "H", "length_ang": 1.541, "bond_order": 0.96, "charge": -0.06, "angle_from_the_leaving_atom": 120}], "other_changing_bonds": [{"atoms": "Ge4–O5", "length_ang": 2.31, "bond_order": 0.27}, {"atoms": "O5–O6", "length_ang": 1.802, "bond_order": 0.63}]}], "net_reaction": {"about": "That bond's reaction with the neutral reagent, between separate molecules in the continuum with no explicit water, each at 1 mol/L but for water, which is pure. The path's own products may differ from these, as by taking up water. Against eight measured equilibria, ωB97M-V's net reactions are 28 kJ/mol (109%) too favourable for the four in which HF replaces a borate's OH, and 6 (47%) off on average for the rest.", "smiles": "OO + [GeH3][GeH]([GeH3])[GeH3] >> O + [GeH3][O][GeH]([GeH3])[GeH3]", "free_energy_at_25_C_kJ_per_mol": {"ωB97M-V": -335.4, "PBE0-D3(BJ)": -319.1, "r²SCAN-D4": -328.9, "LC-ωPBE-D3(BJ)": -333.2, "CCSD(T)": -340.9, "ωB97M-V in C-PCM": -328.4}, "energy_without_thermal_terms_by_ωB97M-V_kJ_per_mol": -348.7}, "starts_in_the_search": 14216, "doubts": ["Some of these results are doubtful; see the notes after them."], "series": ["Ge–GeH₃, with H or GeH₃ on the centre, in which what changes is the number of GeH₃ groups on the centre", "GeH–GeH₃, with SiH₃ or GeH₃ on the centre, in which what changes is the number of GeH₃ groups on the centre", "MH with three M′H₃ groups, one of which leaves, in which what changes is the elements M and M′", "GeH(GeH₃)₂–GeH₃ with each etchant"], "structures_ang": {"the separate cluster": ["Ge -1.952 -0.707 1.010", "Ge -0.328 0.468 -0.377", "Ge 1.312 1.591 1.034", "Ge 0.790 -1.099 -1.873", "H -2.678 0.264 1.966", "H -1.239 -1.776 1.866", "H -3.017 -1.417 0.147", "H -1.069 1.530 -1.226", "H 0.633 2.601 1.985", "H 2.067 0.556 1.895", "H 2.350 2.356 0.183", "H 1.827 -0.380 -2.762", "H 1.528 -2.177 -1.052", "H -0.224 -1.810 -2.795"], "the reactants' complex": ["Ge -1.312 1.900 1.349", "Ge 0.292 1.350 -0.404", "Ge 0.294 3.115 -2.086", "Ge 2.524 1.106 0.541", "O 1.196 -3.670 -0.367", "O 1.828 -2.430 0.018", "O 0.087 -1.688 1.935", "O -2.262 -1.662 0.438", "O -0.918 -2.723 -1.752", "H -2.748 1.521 0.920", "H -0.996 1.146 2.659", "H -1.285 3.413 1.651", "H -0.130 0.025 -1.078", "H -1.107 3.299 -2.708", "H 0.709 4.457 -1.444", "H 1.286 2.805 -3.228", "H 3.519 0.553 -0.502", "H 2.524 0.159 1.760", "H 3.042 2.482 1.011", "H 0.436 -3.357 -0.933", "H 1.242 -2.114 0.761", "H 0.266 -0.779 2.223", "H -0.773 -1.634 1.459", "H -2.986 -2.210 0.783", "H -2.648 -0.778 0.325", "H -1.445 -2.311 -1.028", "H -0.634 -1.977 -2.303"], "saddle 1": ["Ge 0.243 0.288 3.155", "Ge 1.659 0.414 1.177", "Ge 2.456 -1.784 0.502", "Ge 1.099 1.831 -0.859", "O -1.345 -1.062 -0.856", "O -0.218 0.020 -0.264", "O -2.214 1.559 0.823", "O 0.161 -2.012 -2.769", "O -3.158 0.671 -1.570", "H 1.052 -0.242 4.363", "H -0.322 1.671 3.544", "H -0.944 -0.669 2.919", "H 2.910 1.242 1.635", "H 1.355 -2.844 0.726", "H 2.795 -1.786 -1.008", "H 3.721 -2.245 1.263", "H -0.195 2.654 -1.000", "H 2.216 2.912 -0.653", "H 1.453 1.141 -2.193", "H -0.811 -1.427 -1.635", "H -2.064 -0.448 -1.230", "H -1.432 1.016 0.537", "H -2.576 1.088 1.589", "H 1.060 -2.021 -2.401", "H 0.212 -1.404 -3.524", "H -3.051 1.124 -0.696", "H -4.059 0.314 -1.573"], "the products' complex": ["Ge -0.397 1.911 2.483", "Ge 0.409 -0.242 1.646", "Ge -1.274 -1.893 1.020", "Ge 2.931 0.989 0.019", "O 1.267 -2.010 -1.636", "O 1.328 0.116 0.082", "O -0.779 -1.100 -3.215", "O -2.871 1.546 -0.301", "O -0.513 1.225 -1.675", "H -0.381 2.942 1.339", "H 0.511 2.421 3.622", "H -1.833 1.778 3.024", "H 1.473 -0.851 2.594", "H -2.107 -1.395 -0.175", "H -2.210 -2.133 2.221", "H -0.599 -3.226 0.637", "H 3.951 0.122 0.773", "H 2.733 2.356 0.693", "H 3.238 1.103 -1.480", "H 1.015 -2.780 -1.104", "H 1.315 -1.263 -0.987", "H -1.596 -1.557 -2.965", "H -0.072 -1.526 -2.668", "H -3.013 0.703 0.154", "H -2.015 1.420 -0.781", "H -0.670 0.464 -2.279", "H 0.161 0.882 -1.042"], "saddle 2": ["Ge 0.471 2.744 0.192", "Ge 0.667 0.582 -0.911", "Ge 1.971 0.746 -2.998", "Ge -1.610 -0.012 -2.085", "O -1.313 -0.120 0.203", "O -2.174 -0.285 1.778", "O -0.661 -2.675 0.452", "O 0.086 -0.014 3.209", "O 1.190 -2.372 2.421", "H -0.900 3.365 -0.142", "H 0.579 2.598 1.724", "H 1.575 3.711 -0.284", "H 1.388 -0.458 -0.033", "H 1.947 -0.593 -3.766", "H 3.439 1.106 -2.673", "H 1.380 1.843 -3.907", "H -2.252 -1.406 -1.998", "H -2.622 1.123 -1.866", "H -1.039 0.125 -3.528", "H -1.058 -1.100 0.262", "H -2.639 0.565 1.694", "H -0.215 -2.994 -0.347", "H 0.042 -2.656 1.153", "H -0.768 -0.061 2.697", "H 0.559 0.742 2.827", "H 1.112 -2.994 3.160", "H 0.843 -1.509 2.768"]}, "notes_on_the_results": {"doubts": ["By PBE0-D3(BJ) and r²SCAN-D4, saddle 2 is lower than saddle 1, so their own lowest path would cross that one."]}, "run_times": ["search by a learned potential (OrbMol-v2) plus a model of solvation, 3 runs (27 atoms): 383 to 645 s each on 32 vCPUs (AMD EPYC, Intel Xeon).", "convergence of saddles, with the descents to their ends, by B3LYP-D4 in C-PCM water, in PySCF, 3 runs (27 atoms): 1,302 to 1,745 s each on 16 vCPUs (AMD EPYC).", "relaxation of the lowest candidates by B3LYP-D4 in C-PCM water, in PySCF, 2 runs (27 atoms): 534 to 543 s each on 16 vCPUs (AMD EPYC).", "vibrations by B3LYP-D4 in C-PCM water, in PySCF, 4 runs (27 atoms): 777 to 917 s each on 32 vCPUs (AMD EPYC).", "def2-TZVPD single points in PySCF, in four functionals in SMD water, and in ωB97M-V also in C-PCM and a vacuum, 5 runs (27 atoms): 529 to 904 s each on 8 vCPUs (AMD EPYC, Intel Xeon).", "search by a learned potential (OrbMol-v2) plus a model of solvation, 4 runs (13 to 15 atoms): 23 to 167 s each on 16 vCPUs (AMD EPYC).", "relaxation of the lowest candidates by B3LYP-D4 in C-PCM water, in PySCF, 2 runs (14 to 15 atoms): 34 to 192 s each on 8 vCPUs (AMD EPYC, Intel Xeon).", "vibrations by B3LYP-D4 in C-PCM water, in PySCF, 2 runs (14 to 15 atoms): 192 to 235 s each on 16 vCPUs (AMD EPYC, Intel Xeon).", "relaxation of the lowest candidates by B3LYP-D4 in C-PCM water, in PySCF, 3 runs (3 to 13 atoms): 17 to 130 s each on 4 vCPUs (AMD EPYC).", "vibrations by B3LYP-D4 in C-PCM water, in PySCF, 3 runs (3 to 13 atoms): 7 to 184 s each on 4 vCPUs (AMD EPYC, Intel Xeon).", "search by a learned potential (OrbMol-v2) plus a model of solvation, 2 runs (3 to 4 atoms): 10 to 60 s each on 4 vCPUs (AMD EPYC).", "def2-TZVPD single points in PySCF, in four functionals in SMD water, and in ωB97M-V also in C-PCM and a vacuum, 5 runs (3 to 15 atoms): 18 to 281 s each on 4 vCPUs (AMD EPYC, Intel Xeon)."]}